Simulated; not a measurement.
{"material": "amorphous Si₄₇Te₅₃", "nominal_atomic_percent": {"Si": 47.0, "Te": 53.0}, "how_its_cells_were_made": "A learned potential (a NEP) cooled 6 melts of about 100 atoms (starting temperature 1200 K) at 0.7 K/ps, under 0.3 GPa, and another, PET-MAD, annealed them. VASP, in r²SCAN+rVV10 without spin, then relaxed each glass's atoms and volume at 0 K. The melts were cooled under a load, which was chosen to bring six trial glasses near their measured densities. So fast a quench leaves more disorder than a real glass has, and the composition may really crystallise or unmix.", "cells": 6, "density": {"method": "The volume that VASP's r²SCAN+rVV10 gave after the learned potential's quench.", "known_error": "It was about 4% under the measured density in 32 chalcogenide glasses and films.", "g_per_cm3": 4.15}, "thermal_conductivity": {"method": "Calculated by the harmonic theory of Allen and Feldman, in r²SCAN+rVV10 without spin, by our plane-wave PAW DFT code. That relaxed each cell's atoms again at its volume, to 0.003 eV/Å, and found its force constants by perturbation theory, at 300 eV and Γ. They were interpolated to 4×4×4 wavevectors, with the long-ranged forces of the Born charges. A mode's diffusivity sums its couplings to the others by the heat flux, and we gave that sum's delta function a Gaussian's standard deviation of 0.42 to 0.45 meV, which is four spacings of the lower half of the modes. The modes have Bose–Einstein statistics, and the structure is frozen at every temperature. Anharmonicity, the long free paths of sound waves, any electrons' heat and a film's interfaces are left out.", "known_error": "It usually reads low, and it failed its check on changes. For about 35 chalcogenide glasses and films at room temperature, it gave a median of about 0.75 of the measured value, and 0.6 to 1.15 for eight in ten. Most bulk selenides read about 0.7, as did Ge₂Sb₂Te₅, the best-measured film, while one laboratory's films and two Te-rich glasses mostly read high. It followed the changes among bulk Ge–Ga–Se glasses, but among like tellurides it did worse than assuming none. Other temperatures are unchecked, and many such glasses soften or crystallise below 600 K.", "numerical_tests": "In tests on about ten chalcogenide cells, another k-point moved the value at 300 K by up to 4%, and the recommended 500 eV by about 1% at most. Leaving out the Born charges' forces lowered it by 2 to 6%. VASP's force constants, with our own sum, gave 7% more in one cell. Twice the atoms moved GeSe₂'s by −1 ± 3%.", "at_300_k_w_per_m_k": 0.144, "its_standard_error_over_the_cells": 0.005, "by_cell_at_300_k_w_per_m_k": {"1": 0.142, "2": 0.133, "3": 0.161, "4": 0.137, "5": 0.154, "6": 0.137}, "thermal_diffusivity_at_300_k_mm2_per_s": 0.125, "by_temperature_w_per_m_k": {"100 K": 0.123, "150 K": 0.133, "200 K": 0.139, "250 K": 0.142, "300 K": 0.144, "400 K": 0.146, "500 K": 0.147, "600 K": 0.148}}, "minimum_thermal_conductivity": {"method": "Cahill and Pohl's formula, for comparison, with the speeds of sound from Voigt's averages of VASP's r²SCAN+rVV10 elastic constants. For those a learned potential proposed how the ions follow a strain.", "known_error": "It reads high. For about 35 chalcogenides, the value at 300 K was a median 1.3 times the measured one, and 1.1 to 2.1 for eight in ten. Such cells' Young's moduli average about 14% under the measured ones, so the speeds are probably a little low.", "longitudinal_and_transverse_speeds_km_per_s": [2.87, 1.62], "at_300_k_w_per_m_k": 0.33, "at_high_temperature_w_per_m_k": 0.34}, "thermodynamics": {"method": "Our harmonic sums over the same r²SCAN+rVV10 modes of our DFT code, at constant volume.", "known_error": "They weren't checked against measurements. They leave out anharmonicity, expansion, the glass transition and the configurational entropy.", "heat_capacity_j_per_g_k": {"100 K": 0.181, "150 K": 0.223, "200 K": 0.25, "250 K": 0.267, "300 K": 0.278, "400 K": 0.29, "500 K": 0.296, "600 K": 0.3}, "vibrational_entropy_at_300_k_j_per_k_and_mole_of_atoms": 36.5, "zero_point_energy_mev_per_atom": 36.7}, "vibrations": {"method": "Our sums over the same harmonic r²SCAN+rVV10 modes and Allen–Feldman diffusivities of our DFT code, with the cells pooled. A participation ratio is 1 where all atoms share a mode's energy equally.", "known_error": "They weren't checked against measurements. In four cells of various glasses, VASP's wavenumbers agreed within about 5 cm⁻¹ (root mean square). So small a cell describes the lowest band poorly, and overstates a localised mode's participation ratio.", "columns": ["per cent of the modes", "their mean diffusivity in mm²/s", "per cent of the conductivity at 300 K", "their mean participation ratio at Γ", "per cent of the infrared intensity at Γ, by the Born charges of every cell"], "by_wavenumber_per_cm": {"0 to 50": [14.7, 0.319, 41.5, 0.26, 1.1], "50 to 100": [26.2, 0.164, 37.8, 0.32, 4.0], "100 to 150": [12.0, 0.067, 7.0, 0.22, 3.2], "150 to 200": [5.5, 0.034, 1.6, 0.16, 6.1], "200 to 250": [4.1, 0.044, 1.5, 0.17, 9.4], "250 to 300": [5.7, 0.031, 1.4, 0.14, 17.0], "300 to 350": [10.2, 0.065, 4.9, 0.14, 35.8], "350 to 400": [9.8, 0.05, 3.4, 0.13, 15.8], "400 to 450": [5.3, 0.018, 0.6, 0.09, 4.1], "450 to 500": [5.4, 0.014, 0.4, 0.08, 2.9], "500 to 550": [1.1, 0.005, 0.0, 0.05, 0.5], "550 to 600": [0.1, 0.0, 0.0, 0.03, 0.0]}}, "dielectric_response": {"method": "Perturbation theory in r²SCAN+rVV10 by our DFT code, on one shifted k-point, with the ions' part from the harmonic modes at Γ. One soft mode can dominate that part in a cell, so these are medians over every cell.", "known_error": "These weren't checked against measurements, and defect levels in a quenched cell's gap can inflate them. In 99 chalcogenide cells the electronic constant was a median 6% above that of a method in VASP, and the static one 9%. In every cell, the program warned that the k-points may be too few for this response.", "electronic_dielectric_constant": 9.55, "static_dielectric_constant": 12.3, "mean_born_charges_e": {"Si": 1.2, "Te": -1.06}}, "run_times": ["r²SCAN+rVV10 relaxation, perturbation theory with a field and Allen–Feldman sums in our DFT code, 6 runs (100 atoms): 722 to 841 s each on 16 vCPUs (AMD EPYC)."]}